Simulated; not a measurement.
{"formula": "La4Ag3Ga", "space_group": "P4/mmm", "property": "magnetic moments under pressure", "method": {"name": "r²SCAN, from cells of slightly less and more volume with the shape and atoms relaxed, at 0 K", "program": "dft", "known_error": "In our tests of r²SCAN on three strongly magnetic metals, the net moment's fall with pressure was within 12% of the measured one in two of them, but three times too small in YFe₂, and in 29 crystals whose d ln m/d ln V was 1 or more, another meta-GGA found no magnetic order in half, and typically differed by a factor of two in the rest."}, "caution": "The crystal's structure or ground state is in some doubt; see the notes after the results.", "values": {"log_moment_slope_with_log_volume": null, "hydrostatic_bulk_modulus_GPa": 54.5}, "structure": {"cell": {"a": 3.784, "c": 15.386}, "sites": [["La", "2g", 0, 0, 0.1264], ["La", "2g", 0, 0, 0.3798], ["Ag", "1c", 0.5, 0.5, 0], ["Ag", "2h", 0.5, 0.5, 0.2489], ["Ga", "1d", 0.5, 0.5, 0.5]], "relaxed_in": "r²SCAN", "starting_structure": "a calculated one from the Alexandria database"}, "ground_state": {"method": "r²SCAN", "program": "dft", "energy_above_hull_meV_per_atom": 18, "magnetic_order": "ferromagnetic", "kind_of_order_is_decided_in_this_method": false}, "notes_on_the_results": {"notes": ["With 2% less and more volume (steps of 0.02 in ln V), and the shape and atoms relaxed, in the same magnetic order, the pressure changes by +1.13 and −1.05 GPa, which is a bulk modulus of 54.5 GPa. Each 1% of volume changes a by 0.36% and c by 0.29%.", "The moments are too weak for a slope, at 0.045 μB per atom. From the squeezed cell to the stretched one, the integral of the spin density's size is 0.048, 0.045 and 0.043 μB per atom.", "The remaining notes are on the crystal's structure and ground state.", "The magnetic order is undecided, since the lowest states are too close to rank with confidence. DFT often gives a metal weak moments that the real one lacks, so this one's may not be real."]}, "run_times": {"this_property": ["r²SCAN relaxation in a fixed cell, 5 runs (8 atoms, 392 k-points, spin-polarised): from 17 s (1 step) to 34 s (3 steps) on 16 vCPUs (AMD EPYC), summing to 2.1 min."]}}